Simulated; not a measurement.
{"formula": "C14H18Cl2N2S2", "space_group": "P2_1/c", "property": "electric field gradients and quadrupole couplings", "method": {"name": "r²SCAN+rVV10", "program": "dft", "known_error": "In our tests on 74 crystals, 83 quadrupole couplings of various elements lay typically 10% from the measured ones, and within 25% four times in five, though small ones can be far off."}, "notes": ["The gradients are for atoms at rest. Vzz is the tensor's principal value of largest size. A coupling is the size of eQVzz/h, for the isotope's tabulated quadrupole moment Q (Stone, IAEA, INDC(NDS)-0833, 2021). A site's number counts its element's sites in the structure's order.", "Our tests had no ²H, and no ¹⁴N in a molecule. Where water or a CH₃, NH₃ or NH₄ group turns, a measured coupling is an average, and can be far smaller.", "The remaining notes are on the crystal's structure and ground state.", "In a crystal of molecules, the gap in r²SCAN+rVV10 was typically 35 to 45% narrower than by G₀W₀ in our tests."], "caution": "Some of these results are doubtful; see the notes after them.", "structure": {"cell": {"a": 7.814, "b": 7.653, "c": 14.711, "beta": 109.57}, "sites": [["C", "4e", 0.0563, 0.054, 0.0428], ["C", "4e", 0.1305, 0.7171, 0.6781], ["C", "4e", 0.2962, 0.1481, 0.7144], ["C", "4e", 0.3311, 0.6961, 0.7113], ["C", "4e", 0.3784, 0.1936, 0.811], ["C", "4e", 0.4039, 0.1289, 0.6575], ["C", "4e", 0.4347, 0.7168, 0.6516], ["H", "4e", 0.0191, 0.1921, 0.0336], ["H", "4e", 0.0837, 0.6992, 0.1145], ["H", "4e", 0.0865, 0.7247, 0.2343], ["H", "4e", 0.1507, 0.1278, 0.6829], ["H", "4e", 0.2011, 0.0428, 0.053], ["H", "4e", 0.2963, 0.2131, 0.8567], ["H", "4e", 0.336, 0.6301, 0.8489], ["H", "4e", 0.3517, 0.0924, 0.5817], ["H", "4e", 0.3677, 0.7564, 0.5772], ["N", "4e", 0.416, 0.6532, 0.8044], ["S", "4e", 0.0164, 0.5057, 0.6529], ["Cl", "4e", 0.1888, 0.5642, 0.9276]], "relaxed_in": "r²SCAN+rVV10", "starting_structure": "a measured one from the Crystallography Open Database"}, "values": {"sites": {"C1": {"Vzz_1e21_V_per_m2": 2.46, "asymmetry": 0.49}, "C2": {"Vzz_1e21_V_per_m2": 2.3, "asymmetry": 0.77}, "C3": {"Vzz_1e21_V_per_m2": 3.23, "asymmetry": 0.21}, "C4": {"Vzz_1e21_V_per_m2": -3.15, "asymmetry": 0.85}, "C5": {"Vzz_1e21_V_per_m2": 4.59, "asymmetry": 0.09}, "C6": {"Vzz_1e21_V_per_m2": -3.6, "asymmetry": 0.79}, "C7": {"Vzz_1e21_V_per_m2": 3.05, "asymmetry": 0.29}, "H1": {"Vzz_1e21_V_per_m2": 2.62, "asymmetry": 0.05, "isotope": "2H", "quadrupole_coupling_size_MHz": 0.181, "highest_NQR_line_MHz": 0.138}, "H2": {"Vzz_1e21_V_per_m2": 2.66, "asymmetry": 0.04, "isotope": "2H", "quadrupole_coupling_size_MHz": 0.184, "highest_NQR_line_MHz": 0.14}, "H3": {"Vzz_1e21_V_per_m2": 2.67, "asymmetry": 0.05, "isotope": "2H", "quadrupole_coupling_size_MHz": 0.184, "highest_NQR_line_MHz": 0.14}, "H4": {"Vzz_1e21_V_per_m2": 2.68, "asymmetry": 0.06, "isotope": "2H", "quadrupole_coupling_size_MHz": 0.185, "highest_NQR_line_MHz": 0.141}, "H5": {"Vzz_1e21_V_per_m2": 2.73, "asymmetry": 0.03, "isotope": "2H", "quadrupole_coupling_size_MHz": 0.189, "highest_NQR_line_MHz": 0.143}, "H6": {"Vzz_1e21_V_per_m2": 2.76, "asymmetry": 0.05, "isotope": "2H", "quadrupole_coupling_size_MHz": 0.191, "highest_NQR_line_MHz": 0.145}, "H7": {"Vzz_1e21_V_per_m2": 1.98, "asymmetry": 0.2, "isotope": "2H", "quadrupole_coupling_size_MHz": 0.137, "highest_NQR_line_MHz": 0.109}, "H8": {"Vzz_1e21_V_per_m2": 2.53, "asymmetry": 0.07, "isotope": "2H", "quadrupole_coupling_size_MHz": 0.175, "highest_NQR_line_MHz": 0.134}, "H9": {"Vzz_1e21_V_per_m2": 2.62, "asymmetry": 0.07, "isotope": "2H", "quadrupole_coupling_size_MHz": 0.181, "highest_NQR_line_MHz": 0.139}, "N": {"Vzz_1e21_V_per_m2": 2.27, "asymmetry": 0.44, "isotope": "14N", "quadrupole_coupling_size_MHz": 1.12, "highest_NQR_line_MHz": 0.967}, "S": {"Vzz_1e21_V_per_m2": -26.8, "asymmetry": 0.62, "isotope": "33S", "quadrupole_coupling_size_MHz": 45.1, "highest_NQR_line_MHz": 23.9}, "Cl": {"Vzz_1e21_V_per_m2": 2.83, "asymmetry": 0.33, "Vzz_axis": "towards a neighbouring H", "isotope": "35Cl", "quadrupole_coupling_size_MHz": 5.6, "highest_NQR_line_MHz": 2.85}}}, "ground_state": {"method": "r²SCAN+rVV10", "program": "dft", "energy_above_hull_meV_per_atom": 168, "magnetic_order": "none"}, "notes_on_the_results": {"notes": ["By Löwdin's projections, Cl's p orbital along the axis of Vzz holds 1.85 electrons, and the two across it 1.93 each on average. These counts move charge from anions to cations, so they compare only between sites with like neighbours, and to about 0.03 electron. In our tests an imbalance of under 0.2 electron followed the gradient poorly.", "Where the asymmetry is near 1, Vzz's sign and axis say little."]}, "run_times": {"this_property": ["r²SCAN+rVV10 single point with electric field gradients (76 atoms, 48 k-points): 21 s on 16 vCPUs (AMD EPYC).", "r²SCAN+rVV10 single point (76 atoms, 48 k-points): 32 s on 16 vCPUs (AMD EPYC).", "Together these used 14 vCPU-minutes."]}}